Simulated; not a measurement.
{"formula": "C18H16", "space_group": "C2/c", "property": "band gap", "method": {"name": "HSE06, without phonons or spin–orbit coupling, but for the values that name the coupling", "program": "dft", "known_error": ""}, "notes": ["HSE06's band edges were sought on its k-mesh, at points where the ground state's bands lie at or near their edges, and where its own levels pointed to a narrower gap. So a place that symmetry doesn't fix is usually taken from those bands, and is only rough.", "Coordinates of k are in the reciprocal axes of the conventional cell."], "structure": {"cell": {"a": 13.423, "b": 5.242, "c": 16.443, "beta": 93.89}, "sites": [["C", "8f", 0.0719, 0.13, 0.1586], ["C", "8f", 0.11, 0.0386, 0.6033], ["C", "8f", 0.1277, 0.3245, 0.9077], ["C", "8f", 0.1292, 0.4595, 0.4713], ["C", "8f", 0.1311, 0.3241, 0.1941], ["C", "8f", 0.2093, 0.0137, 0.583], ["C", "8f", 0.2304, 0.348, 0.1756], ["C", "8f", 0.2313, 0.3206, 0.8792], ["C", "8f", 0.2336, 0.3462, 0.4749], ["H", "8f", -0.0052, 0.1102, 0.1739], ["H", "8f", 0.0623, 0.1861, 0.5766], ["H", "8f", 0.0726, 0.3151, 0.4547], ["H", "8f", 0.0719, 0.3585, 0.8571], ["H", "8f", 0.1003, 0.4571, 0.2363], ["H", "8f", 0.1093, 0.1405, 0.9343], ["H", "8f", 0.1122, 0.4668, 0.031], ["H", "8f", 0.2233, 0.0021, 0.7965]], "relaxed_in": "r²SCAN+rVV10", "starting_structure": "a measured one from the Crystallography Open Database"}, "values": {"band_gap_eV": 2.96, "gap_type": "indirect", "valence_top_at": "zone-boundary point k = (0.5, 0.5, 0)", "conduction_bottom_at": "zone-boundary point k = (1, 0, 0)", "least_direct_gap_eV": 3.29, "least_direct_gap_at": "near k = (1, 0.27, 0)", "band_gap_with_spin_orbit_eV": 2.96}, "ground_state": {"method": "r²SCAN+rVV10", "program": "dft", "energy_above_hull_meV_per_atom": 133, "band_gap_eV": 2.34, "magnetic_order": "none"}, "notes_on_the_results": {"notes": ["Spin–orbit coupling doesn't change the gap in r²SCAN on this structure, and so is taken not to change HSE06's.", "The remaining notes are on the crystal's structure and ground state.", "Its volume ends 7% smaller than in the measured structure from which it began. The calculation leaves out thermal and zero-point expansion."]}, "run_times": {"this_property": ["HSE06 single point with band energies (68 atoms, 24 k-points, bands at 4 k-points): 36 s on 32 vCPUs (Intel Xeon).", "r²SCAN single point, 2 runs (68 atoms): 6 s (24 k-points) and 14 s (80 k-points) on 16 vCPUs (Intel Xeon).", "r²SCAN single point with band energies, 2 runs (68 atoms, 24 k-points): 10 s (bands at 21 k-points) and 18 s (bands at 35 k-points) on 16 vCPUs (Intel Xeon).", "r²SCAN+SOC single point with band energies (68 atoms, 24 k-points, with a search for the band edges over many further k-points): 29 s on 16 vCPUs (Intel Xeon).", "Together these used 40 vCPU-minutes.", "Of these, the runs added for a study of the band edges with spin–orbit coupling (methods run: r²SCAN, r²SCAN+SOC) used 21 vCPU-minutes.", "A calculation may also rest on runs that weren't added for it."]}}